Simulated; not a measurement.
{"formula": "AgCoIrF6", "space_group": "P-31c", "property": "Bader charges", "method": {"name": "r²SCAN+U (U = 2.3 eV on Co), with Bader's analysis of the density", "program": "our DFT code", "known_error": "In our tests on over 100 crystals, our DFT code's and VASP's mean charges of an element differed by 0.01 e in the median, and by about 0.3 e at most, in perchlorates, where our DFT code's match a calculation with all the electrons."}, "notes": ["A Bader charge is not an oxidation state: in a salt it's usually smaller, and in an alloy it also counts how the atoms share the space.", "Our own script averages the atoms' charges, and gives any maximum of the density on a bond between two like atoms of a non-metal or metalloid to those atoms.", "The values leave out spin–orbit coupling.", "The remaining notes are on the crystal's structure and ground state.", "In our tests on five chlorides and bromides, the gap in r²SCAN with a U was up to 1.5 eV too narrow. We have tested no fluoride, whose gap may be several eV too narrow.", "With spin–orbit coupling a gap in r²SCAN+U is usually too narrow, so it needn't be nearer the real one than the gap without.", "r²SCAN+U can choose the wrong magnetic order, or give one to a crystal that really has none."], "caution": "The crystal's structure or ground state is in some doubt; see the notes after the results.", "structure": {"cell": {"a": 5.429, "c": 10.118}, "sites": [["Ag", "2b", 0, 0, 0], ["Co", "2c", "1/3", "2/3", 0.25], ["Ir", "2d", "2/3", "1/3", 0.25], ["F", "12i", 0.005, 0.3572, 0.6478]], "relaxed_in": "r²SCAN+U (U = 2.3 eV on Co)", "starting_structure": "a calculated one from the Alexandria database"}, "values": {"mean_charges_e": {"Ag": 0.85, "Co": 1.55, "Ir": 1.71, "F": -0.69}, "mean_basin_volumes_Å3": {"Ag": 20.2, "Co": 9.5, "Ir": 14.6, "F": 14.0}}, "ground_state": {"method": "r²SCAN+U", "program": "our DFT code", "energy_above_hull_meV_per_atom": 53, "magnetic_order": "antiferromagnetic", "kind_of_order_is_decided_in_this_method": false}, "notes_on_the_results": {"notes": ["The remaining notes are on the crystal's structure and ground state.", "The magnetic order is undecided, since the lowest states are too close to rank with confidence.", "The gap depends on the order: in r²SCAN+U and on the same k-points, another state, with a net moment of 3.0 μB per formula unit, has a gap that is 0.07 eV narrower."]}, "run_times": {"this_property": ["Our DFT code, r²SCAN+U single point with Bader charges (18 atoms, 196 k-points, spin-polarised): 31 s on 16 vCPUs (AMD EPYC)."]}}